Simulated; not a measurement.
{"formula": "Hf4InC2P", "space_group": "P-6m2", "property": "electric field gradients and quadrupole couplings", "method": {"name": "r²SCAN", "program": "dft", "known_error": "In our tests on 74 crystals, 83 quadrupole couplings of various elements lay typically 10% from the measured ones, and within 25% four times in five, though small ones can be far off."}, "notes": ["The gradients are for atoms at rest. Vzz is the tensor's principal value of largest size. A coupling is the size of eQVzz/h, for the isotope's tabulated quadrupole moment Q (Stone, IAEA, INDC(NDS)-0833, 2021). A site's number counts its element's sites in the structure's order.", "Spin–orbit coupling is left out, which can move the gradients at and beside Hf and In. In our tests it moved some heavy elements' by next to nothing, and Bi's in Bi₂Se₃ by over half."], "caution": "Some of these results are doubtful; see the notes after them.", "values": {"sites": {"Hf1": {"Vzz_1e21_V_per_m2": -4.23, "asymmetry": 0.0, "isotope": "177Hf", "quadrupole_coupling_size_MHz": 345, "highest_NQR_line_MHz": 73.9}, "Hf2": {"Vzz_1e21_V_per_m2": 9.6, "asymmetry": 0.0, "isotope": "177Hf", "quadrupole_coupling_size_MHz": 782, "highest_NQR_line_MHz": 168}, "In": {"Vzz_1e21_V_per_m2": -26.0, "asymmetry": 0.0, "Vzz_axis": "along c", "isotope": "115In", "quadrupole_coupling_size_MHz": 486, "highest_NQR_line_MHz": 80.9}, "C": {"Vzz_1e21_V_per_m2": 0.25, "asymmetry": 0.0}, "P": {"Vzz_1e21_V_per_m2": 0.01}}}, "structure": {"cell": {"a": 3.367, "c": 13.368}, "sites": [["Hf", "2g", 0, 0, 0.368], ["Hf", "2h", "1/3", "2/3", 0.1829], ["In", "1a", 0, 0, 0], ["C", "2i", "2/3", "1/3", 0.2723], ["P", "1d", "1/3", "2/3", 0.5]], "relaxed_in": "r²SCAN", "starting_structure": "a calculated one from the Open Quantum Materials Database"}, "ground_state": {"method": "r²SCAN", "program": "dft", "energy_above_hull_meV_per_atom": 47, "magnetic_order": "none"}, "notes_on_the_results": {"notes": ["By Löwdin's projections, In's p orbital along the axis of Vzz holds 1.07 electrons, and the two across it 0.64 each on average. These counts move charge from anions to cations, so they compare only between sites with like neighbours, and to about 0.03 electron. In our tests such counts followed large changes of a gradient, but not always those of about 10%.", "At Hf1, Hf2, C and P, a coarser mesh of k-points may change the gradient by up to a quarter, or by 0.04 × 10²¹ V/m² where it is small.", "At P the asymmetry comes out as 0.00. Only Vzz is given as a value, and it shows only that the gradient is near zero, since in a metal so small a one may be mostly the k-mesh's noise."]}, "run_times": {"this_property": ["r²SCAN single point with electric field gradients (8 atoms, 3,456 k-points): 27 s on 16 vCPUs (AMD EPYC).", "r²SCAN single point with electric field gradients (8 atoms, 1,805 k-points): 44 s on 4 vCPUs (AMD EPYC).", "r²SCAN single point (8 atoms, 900 k-points): 44 s on 4 vCPUs (AMD EPYC).", "Together these used 13 vCPU-minutes."]}}